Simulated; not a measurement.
{"formula": "Sc6P2Te3S", "space_group": "C2/m", "property": "plasma frequency and Fermi velocity", "method": {"name": "r²SCAN", "program": "The DFT code and BoltzTraP2 26.3.1", "known_error": "In our tests on 28 metals, its plasma frequencies missed the measured ones by 13% in the median and were mostly too high, most of all in the magnets Fe and FeSn, at 1.7 and 2.6 times the measured."}, "notes": ["BoltzTraP2 interpolated the bands from 4521 irreducible k-points. The sums over the Fermi surface are at 300 K, without spin–orbit coupling. The plasma frequency is Drude's, unscreened. All electrons are taken to have one mean free path λ, which isn't calculated. Correlations that make electrons heavier are left out."], "values": {"plasma_frequency_eV": 3.09, "rms_fermi_velocity_1e5_m_per_s": 4.11, "resistivity_times_mean_free_path_1e-16_ohm_m2": 22.4, "lowest_plasma_frequency_eV": 1.91, "highest_plasma_frequency_eV": 3.55, "resistivity_times_mean_free_path_along_best_axis_1e-16_ohm_m2": 17.1, "resistivity_times_mean_free_path_along_worst_axis_1e-16_ohm_m2": 51.9}, "structure": {"cell": {"a": 17.365, "b": 3.895, "c": 8, "beta": 105.56}, "sites": [["Sc", "4i", 0.1585, 0, 0.6118], ["Sc", "4i", 0.177, 0, 0.0583], ["Sc", "4i", 0.4882, 0, 0.2732], ["P", "4i", 0.3334, 0, 0.1671], ["Te", "2a", 0, 0, 0], ["Te", "4i", 0.3346, 0, 0.6656], ["S", "2c", 0, 0, 0.5]], "relaxed_in": "r²SCAN", "starting_structure": "a calculated one from the Alexandria database"}, "ground_state": {"method": "r²SCAN", "program": "dft", "energy_above_hull_meV_per_atom": 37, "magnetic_order": "none"}, "notes_on_the_results": {"notes": ["The plasma frequency is 3.55 eV along b, 3.51 at 25° from [101] and 1.91 at 16° from [10−1], with a root mean square of 3.09. On their own k-mesh, these sums have 0.47 states per eV and atom at the Fermi level.", "The resistivity times λ is 17.1 × 10⁻¹⁶ Ω m² along b, 17.8 at 25° from [101] and 51.9 at 17° from [10−1], with a harmonic mean of 22.4."]}, "run_times": {"this_property": ["r²SCAN single point with band energies, 11 runs (12 atoms, 200 k-points): from 15 s (bands at 86 k-points) to 51 s (bands at 1,507 k-points) on 16 vCPUs (AMD EPYC), summing to 5.0 min.", "BoltzTraP2, band interpolation and Boltzmann transport, 4 runs (12 atoms): from 3 s (5 bands, 86 irreducible k-points) to 12 s (6 bands, 1,513 irreducible k-points) on 4 vCPUs (AMD EPYC), summing to 21 s.", "BoltzTraP2, band interpolation and Boltzmann transport (12 atoms, 6 bands, 4,521 irreducible k-points): 40 s on 32 vCPUs (Intel Xeon).", "Together these used 1.7 vCPU-hours."]}}